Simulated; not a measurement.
{"formula": "Ca2Pd3PtGe4", "space_group": "P-4m2", "property": "orbital make-up of the electronic states", "method": {"name": "r²SCAN, with Löwdin's projections of the states", "program": "our DFT code", "known_error": "In our tests on 61 crystals, our DFT code and VASP agreed within 0.05 eV on a centre and 1 point on a share nine times in ten, but another choice of orbitals often changes a share by 10 to 60% of itself, and typically moves a centre by 0.1 eV, or by 0.3 for an early metal's d and 0.7 for a metal's p."}, "notes": ["Our DFT code projects the states on free atoms' orbitals, made orthogonal by Löwdin's method, and our own script averages over energy, so counts and shares are approximate.", "A shell's centre is the mean energy of the middle 80% of its filled states, over all its element's atoms, and its marks are the means around their 10% and 90% points. Its count includes its share of the bonds, so a formally empty shell has one too.", "Energies are from the Fermi level, and states are counted down to −12 eV, or −17 for Ge 4s and Ge 4p. A shell may have gaps between its marks, so its centre is a mean and needn't be a level. Weight in a distant band can pull a mark far out, and the centre too.", "Densities of states are of both spins, and are converged to about 5%, except beside narrow peaks and in dips. Those at the Fermi level are averaged over about 0.1 eV, so beside a steep edge they take in its tail.", "The rest of the states lies in shells that aren't named, such as most elements' outer s, or in no orbital, as between the atoms. Most metals' empty p shells aren't projected on, so their neighbours' counts and shares take in part of that weight.", "The empty d shell of Ca is projected on for the shares, and not for the counts.", "The d shell of Ca is wide enough to take in part of the neighbours' states, so its weight at the Fermi level can be too high.", "These states are calculated without spin–orbit coupling, which would split Pt 5d."], "values": {"filled_shells": {"Pd 4d": {"electrons_per_atom": 9.3, "centre_eV": -3.73, "lower_mark_eV": -5.4, "upper_mark_eV": -2.0}, "Pt 5d": {"electrons_per_atom": 9.0, "centre_eV": -3.87, "lower_mark_eV": -5.6, "upper_mark_eV": -2.0}, "Ge 4s": {"electrons_per_atom": 1.5, "centre_eV": -8.89, "lower_mark_eV": -10.8, "upper_mark_eV": -2.3}, "Ge 4p": {"electrons_per_atom": 3.0, "centre_eV": -3.43, "lower_mark_eV": -6.2, "upper_mark_eV": -0.5}}, "states_at_the_fermi_level_per_eV_per_atom": 0.44, "mean_states_per_eV_per_atom_in_ranges_from_the_fermi_level": {"−1.5 to 0 eV": 0.45, "−0.3 to 0 eV": 0.48, "0 to 0.3 eV": 0.42, "0 to 1.5 eV": 0.38}, "shares_at_the_fermi_level_percent": {"Ge 4p": 42, "Pd 4d": 19, "Ca 3d": 15, "Pt 5d": 10, "Ge 4s": 5, "the rest": 8}, "states_at_the_fermi_level_per_eV_per_atom_of_its_element": {"Ca 3d": 0.34, "Pd 4d": 0.27, "Pt 5d": 0.45, "Ge 4s": 0.058, "Ge 4p": 0.47}}, "structure": {"cell": {"a": 4.264, "c": 10.327}, "sites": [["Ca", "2g", 0, 0.5, 0.2516], ["Pd", "1a", 0, 0, 0], ["Pd", "2g", 0, 0.5, 0.6328], ["Pt", "1b", 0.5, 0.5, 0], ["Ge", "1c", 0.5, 0.5, 0.5], ["Ge", "1d", 0, 0, 0.5], ["Ge", "2g", 0, 0.5, 0.8717]], "relaxed_in": "r²SCAN", "starting_structure": "a calculated one from the Alexandria database"}, "ground_state": {"method": "r²SCAN", "program": "our DFT code", "energy_above_hull_meV_per_atom": 35, "magnetic_order": "none"}, "notes_on_the_results": {"notes": ["Within 1.5 eV of the Fermi level the density of states, per eV and atom and averaged over about 0.1 eV, is highest (0.58) at −0.70 eV. Within 1.5 eV of the Fermi level it is lowest (0.25) at +1.35 eV."]}, "run_times": {"this_property": ["Our DFT code, r²SCAN single point with density of states, 2 runs (10 atoms, 256 k-points, 1,792-point k-mesh for the density of states): 31 to 35 s each on 16 vCPUs (AMD EPYC).", "Of these, the runs added for the analysis of the shells (methods run: r²SCAN) used 9.3 vCPU-minutes.", "Of these, the runs added for the analysis of the Fermi level (methods run: r²SCAN) used 8.3 vCPU-minutes.", "A calculation may also rest on runs that weren't added for it."]}}